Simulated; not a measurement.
{"material": "monolayer SnSe₂ on W(100)", "family": "contacts to monolayer semiconductors", "design": {"channel": "SnSe2", "contact": "W", "face": "(100)"}, "system": "monolayer SnSe₂ on W(100)", "channel": "SnSe₂", "contact": "W", "contact_structure": "bcc", "contact_face": "(100)", "method": "One unstrained sheet on a slab of the contact, relaxed in r²SCAN+rVV10 by our DFT code, with 0.1 eV of Gaussian smearing, from a structure that the learned potential PET-MAD had chosen and relaxed. The free sheet's HSE06 band edges, with spin–orbit shifts from r²SCAN in VASP, are placed by the electrostatic potential at the sheet's innermost atoms. The values are the cells' weighted mean.", "check_against_measurements": {"summary": "Against published spectra of 18 monolayers on clean conductors (such as those of Bruix et al.), hole barriers were 0.20 eV off (root mean square, and 0.64 at worst), and the change from one channel to another 0.13 eV off, while three monolayer transistors' electron barriers (Xing et al. and Liu et al.) were 0.16 to 0.63 eV under the calculated ones. The change from one contact to another is much less sure: in those spectra it was 0.23 eV off, no better than predicting no change (0.20), and in devices, mostly of thicker flakes that were calculated as one sheet, it was 0.34 eV off against 0.42, a gain that rests on one laboratory's series, with only 5 of 14 large calculated changes measured at half their size or more. One more measured contact gave no result, as its relaxation didn't settle. A later comparison, with one spectrum each of MoSSe, WSSe, PtTe₂, phosphorene, arsenene and PbI₂ (such as that of Sakano et al.), was worse: their hole barriers were 0.38 eV off (0.73 for phosphorene), and a change of channel 0.41 eV, against 0.73 for predicting none. Beyond those, only the dichalcogenides of Mo and W, PtSe₂, InSe and GaSe were compared. The other properties, the metallic compounds and most of the other contacts weren't.", "properties": {"electron barrier": {"bar": "missed, with an error of 0.23 eV in a change of contact in spectra, against 0.20 for predicting no change, though it met the bar in devices and, over all the spectra, for a change of channel", "least_change_taken_as_resolved": "0.45 eV"}, "hole barrier": {"bar": "missed, with an error of 0.23 eV in a change of contact in spectra, against 0.20 for predicting no change, though it met the bar in devices and, over all the spectra, for a change of channel", "least_change_taken_as_resolved": "0.45 eV"}}, "failed": {"a barrier's change between two contacts, against spectra": "an error in a change of 0.23 eV, against a bar of 0.40 and 0.20 for predicting no change, though it beat that against devices"}}, "limits": "This is an ideal, clean and static contact to an undoped sheet, unlike a metal that is evaporated straight onto one. The free sheet's edges are moved rigidly, which leaves out the contact's screening of the gap and the mixing of their states. Barriers read from transistors can be far lower. Only pure Fe, Co and Ni have spin, and no charge density wave is looked for, though a contact's free top layer can relax into one. The sheet can shift one thin slab's work function by up to about 0.3 eV.", "caution": "Some of these results are doubtful; see the notes after them.", "definitions": "The electron barrier is the sheet's conduction edge less the Fermi level, and the hole barrier the Fermi level less its valence edge. The spacing is between the two facing planes of atoms. The work of separation parts the two without letting either relax.", "free_sheet": {"structure": "1T", "lattice_A": [3.816, 3.816], "ionisation_energy_eV": 6.482, "electron_affinity_eV": 5.047}, "values": {"electron_barrier_eV": 0.27, "hole_barrier_eV": 1.165, "work_function_of_slab_underside_eV": 4.196, "vacuum_level_change_on_adding_sheet_eV": 1.13, "rigid_work_of_separation_J_per_m2": 6.019, "spacing_between_outer_planes_A": 1.72}, "cells": [{"contact_thickness": "6 planes", "contact_strains": [0.0243, -0.0143], "area_A2": 151.35, "weight": 0.5, "values": {"electron_barrier_eV": 0.268, "hole_barrier_eV": 1.167, "work_function_of_slab_underside_eV": 4.2, "vacuum_level_change_on_adding_sheet_eV": 1.118, "rigid_work_of_separation_J_per_m2": 6.013, "spacing_between_outer_planes_A": 1.713}, "largest_force_eV_per_A": 0.019, "structure_from_learned_potential": {"cell_A": [[0.0, 13.22, 0.0], [-11.449, -6.61, 0.0], [0.0, 0.0, 28.385]], "symbols": ["Sn", "Se", "Se", "Sn", "Se", "Se", "Sn", "Se", "Se", "Sn", "Se", "Se", "Sn", "Se", "Se", "Sn", "Se", "Se", "Sn", "Se", "Se", "Sn", "Se", "Se", "Sn", "Se", "Se", "Sn", "Se", "Se", "Sn", "Se", "Se", "Sn", "Se", "Se", "W", "W", "W", "W", "W", "W", "W", "W", "W", "W", "W", "W", "W", "W", "W", "W", "W", "W", "W", "W", "W", "W", "W", "W", "W", "W", "W", "W", "W", "W", "W", "W", "W", "W", "W", "W", "W", "W", "W", "W", "W", "W", "W", "W", "W", "W", "W", "W", "W", "W", "W", "W", "W", "W", "W", "W", "W", "W", "W", "W", "W", "W", "W", "W", "W", "W", "W", "W", "W", "W", "W", "W", "W", "W", "W", "W", "W", "W", "W", "W", "W", "W", "W", "W", "W", "W", "W", "W", "W", "W"], "positions_A": [[-20.206, 3.148, 19.492], [-20.337, 5.642, 20.536], [-19.571, 5.264, 16.682], [-16.802, 3.18, 19.426], [-16.652, 5.638, 20.569], [-15.986, 4.425, 16.048], [-18.447, 6.67, 18.93], [-18.514, 8.911, 20.369], [-16.853, 7.893, 16.711], [-20.456, 10.354, 19.181], [-20.492, 12.031, 21.353], [-18.111, 11.042, 16.218], [-14.579, 6.555, 19.051], [-14.67, 8.788, 20.553], [-12.645, 7.712, 16.7], [-16.479, 10.21, 19.159], [-16.5, 12.051, 21.179], [-13.813, 11.006, 16.015], [-18.556, 13.236, 19.924], [-18.436, 15.498, 21.386], [-17.027, 14.283, 16.694], [-10.739, 6.591, 19.586], [-10.888, 8.925, 20.916], [-9.168, 6.722, 16.079], [-12.665, 9.993, 19.207], [-12.677, 12.237, 20.748], [-10.439, 9.904, 16.659], [-14.796, 13.173, 19.372], [-14.694, 15.459, 20.801], [-12.755, 14.382, 16.699], [-10.908, 13.167, 18.928], [-10.901, 15.454, 20.355], [-9.148, 15.266, 16.177], [-12.962, 16.676, 19.15], [-12.854, 18.777, 20.88], [-11.784, 17.62, 16.154], [-0.003, -0.028, 14.727], [-0.005, 4.366, 14.685], [-2.234, 2.13, 14.7], [-4.638, 0.068, 14.677], [-6.881, -2.164, 14.691], [-9.223, -4.343, 14.685], [0.046, 8.819, 14.754], [-2.194, 6.674, 14.686], [-4.585, 4.413, 14.643], [-6.844, 2.256, 14.772], [-9.09, -0.058, 14.684], [-2.344, 11.005, 14.632], [-4.669, 8.765, 14.704], [-6.86, 6.615, 14.751], [-8.985, 4.36, 14.728], [0.026, 11.006, 13.215], [-0.017, 2.202, 13.202], [-2.316, -0.036, 13.191], [-4.614, -2.201, 13.166], [-6.871, 8.823, 13.217], [-9.164, 6.623, 13.213], [0.01, 6.608, 13.224], [-2.27, 4.408, 13.174], [-4.561, 2.243, 13.186], [-6.861, 0.002, 13.221], [-9.164, -2.204, 13.156], [-2.309, 8.84, 13.187], [-4.558, 6.58, 13.19], [-6.883, 4.413, 13.168], [-9.145, 2.189, 13.196], [-11.449, 2.203, 11.567], [0.0, 13.22, 11.567], [-2.29, 11.016, 11.567], [-4.579, 8.813, 11.567], [-6.869, 6.61, 11.567], [-9.159, 4.407, 11.567], [-11.449, -2.203, 11.567], [-2.29, 2.203, 11.567], [-4.579, 0.0, 11.567], [-6.869, -2.203, 11.567], [-9.159, -4.407, 11.567], [-2.29, 6.61, 11.567], [-4.579, 4.407, 11.567], [-6.869, 2.203, 11.567], [-9.159, 0.0, 11.567], [0.0, 6.61, 10.049], [0.0, 11.016, 10.049], [-2.29, 8.813, 10.049], [-4.579, 6.61, 10.049], [-6.869, 4.407, 10.049], [-9.159, 2.203, 10.049], [0.0, 2.203, 10.049], [-2.29, 0.0, 10.049], [-4.579, -2.203, 10.049], [-6.869, 8.813, 10.049], [-9.159, 6.61, 10.049], [-2.29, 4.407, 10.049], [-4.579, 2.203, 10.049], [-6.869, 0.0, 10.049], [-9.159, -2.203, 10.049], [0.0, 4.407, 8.379], [0.0, 8.813, 8.379], [-2.29, 6.61, 8.379], [-4.579, 4.407, 8.379], [-6.869, 2.203, 8.379], [-9.159, 0.0, 8.379], [0.0, 0.0, 8.379], [-2.29, 11.016, 8.379], [-4.579, 8.813, 8.379], [-6.869, 6.61, 8.379], [-9.159, 4.407, 8.379], [-2.29, 2.203, 8.379], [-4.579, 0.0, 8.379], [-6.869, -2.203, 8.379], [-9.159, -4.407, 8.379], [0.0, 2.203, 7.0], [0.0, 6.61, 7.0], [-2.29, 4.407, 7.0], [-4.579, 2.203, 7.0], [-6.869, 0.0, 7.0], [-9.159, -2.203, 7.0], [0.0, 11.016, 7.0], [-2.29, 8.813, 7.0], [-4.579, 6.61, 7.0], [-6.869, 4.407, 7.0], [-9.159, 2.203, 7.0], [-2.29, 0.0, 7.0], [-4.579, -2.203, 7.0], [-6.869, 8.813, 7.0], [-9.159, 6.61, 7.0]]}, "structure_after_dft": {"cell_A": [[0.0, 13.22, 0.0], [-11.449, -6.61, 0.0], [0.0, 0.0, 28.385]], "symbols": ["Sn", "Se", "Se", "Sn", "Se", "Se", "Sn", "Se", "Se", "Sn", "Se", "Se", "Sn", "Se", "Se", "Sn", "Se", "Se", "Sn", "Se", "Se", "Sn", "Se", "Se", "Sn", "Se", "Se", "Sn", "Se", "Se", "Sn", "Se", "Se", "Sn", "Se", "Se", "W", "W", "W", "W", "W", "W", "W", "W", "W", "W", "W", "W", "W", "W", "W", "W", "W", "W", "W", "W", "W", "W", "W", "W", "W", "W", "W", "W", "W", "W", "W", "W", "W", "W", "W", "W", "W", "W", "W", "W", "W", "W", "W", "W", "W", "W", "W", "W", "W", "W", "W", "W", "W", "W", "W", "W", "W", "W", "W", "W", "W", "W", "W", "W", "W", "W", "W", "W", "W", "W", "W", "W", "W", "W", "W", "W", "W", "W", "W", "W", "W", "W", "W", "W", "W", "W", "W", "W", "W", "W"], "positions_A": [[-20.349, 3.261, 19.439], [-20.396, 5.753, 20.453], [-19.564, 5.156, 16.675], [-16.857, 3.293, 19.196], [-16.738, 5.695, 20.469], [-15.916, 4.405, 16.035], [-18.496, 6.722, 18.792], [-18.595, 8.98, 20.204], [-16.835, 7.862, 16.726], [-20.526, 10.438, 18.993], [-20.525, 12.072, 21.202], [-17.953, 11.058, 16.169], [-14.641, 6.648, 19.013], [-14.797, 8.873, 20.56], [-12.614, 7.794, 16.722], [-16.528, 10.253, 19.028], [-16.614, 12.174, 20.951], [-13.838, 11.03, 16.018], [-18.678, 13.302, 19.663], [-18.46, 15.543, 21.156], [-17.031, 14.322, 16.746], [-10.828, 6.696, 19.544], [-10.968, 8.996, 20.959], [-9.13, 6.722, 16.107], [-12.765, 10.064, 19.252], [-12.731, 12.368, 20.65], [-10.576, 9.779, 16.682], [-14.83, 13.224, 19.158], [-14.785, 15.522, 20.585], [-12.85, 14.423, 16.717], [-10.967, 13.223, 18.771], [-10.967, 15.537, 20.174], [-9.114, 15.251, 16.144], [-13.031, 16.805, 19.007], [-12.912, 18.832, 20.838], [-11.696, 17.638, 16.179], [0.003, -0.023, 14.722], [-0.021, 4.349, 14.702], [-2.19, 2.154, 14.689], [-4.674, 0.036, 14.68], [-6.816, -2.154, 14.686], [-9.264, -4.357, 14.691], [0.024, 8.833, 14.757], [-2.146, 6.664, 14.689], [-4.549, 4.407, 14.608], [-6.852, 2.26, 14.752], [-9.143, -0.075, 14.681], [-2.283, 11.017, 14.626], [-4.74, 8.768, 14.732], [-6.89, 6.613, 14.732], [-9.256, 4.396, 14.711], [0.014, 11.006, 13.196], [-0.008, 2.205, 13.193], [-2.303, -0.015, 13.193], [-4.579, -2.2, 13.184], [-6.874, 8.824, 13.215], [-9.168, 6.624, 13.218], [0.015, 6.606, 13.22], [-2.271, 4.404, 13.18], [-4.569, 2.218, 13.188], [-6.868, -0.003, 13.214], [-9.161, -2.214, 13.174], [-2.299, 8.834, 13.194], [-4.562, 6.598, 13.194], [-6.895, 4.412, 13.219], [-9.141, 2.178, 13.227], [-11.449, 2.203, 11.594], [0.0, 13.22, 11.594], [-2.29, 11.016, 11.594], [-4.579, 8.813, 11.594], [-6.869, 6.61, 11.594], [-9.159, 4.407, 11.594], [-11.449, -2.203, 11.594], [-2.29, 2.203, 11.594], [-4.579, 0.0, 11.594], [-6.869, -2.203, 11.594], [-9.159, -4.407, 11.594], [-2.29, 6.61, 11.594], [-4.579, 4.407, 11.594], [-6.869, 2.203, 11.594], [-9.159, 0.0, 11.594], [0.0, 6.61, 10.075], [0.0, 11.016, 10.075], [-2.29, 8.813, 10.075], [-4.579, 6.61, 10.075], [-6.869, 4.407, 10.075], [-9.159, 2.203, 10.075], [0.0, 2.203, 10.075], [-2.29, 0.0, 10.075], [-4.579, -2.203, 10.075], [-6.869, 8.813, 10.075], [-9.159, 6.61, 10.075], [-2.29, 4.407, 10.075], [-4.579, 2.203, 10.075], [-6.869, 0.0, 10.075], [-9.159, -2.203, 10.075], [0.0, 4.407, 8.438], [0.0, 8.813, 8.438], [-2.29, 6.61, 8.438], [-4.579, 4.407, 8.438], [-6.869, 2.203, 8.438], [-9.159, 0.0, 8.438], [0.0, 0.0, 8.438], [-2.29, 11.016, 8.438], [-4.579, 8.813, 8.438], [-6.869, 6.61, 8.438], [-9.159, 4.407, 8.438], [-2.29, 2.203, 8.438], [-4.579, 0.0, 8.438], [-6.869, -2.203, 8.438], [-9.159, -4.407, 8.438], [0.0, 2.203, 7.064], [0.0, 6.61, 7.064], [-2.29, 4.407, 7.064], [-4.579, 2.203, 7.064], [-6.869, 0.0, 7.064], [-9.159, -2.203, 7.064], [0.0, 11.016, 7.064], [-2.29, 8.813, 7.064], [-4.579, 6.61, 7.064], [-6.869, 4.407, 7.064], [-9.159, 2.203, 7.064], [-2.29, 0.0, 7.064], [-4.579, -2.203, 7.064], [-6.869, 8.813, 7.064], [-9.159, 6.61, 7.064]]}}, {"contact_thickness": "7 planes", "contact_strains": [0.0243, -0.0143], "area_A2": 151.35, "weight": 0.5, "values": {"electron_barrier_eV": 0.272, "hole_barrier_eV": 1.163, "work_function_of_slab_underside_eV": 4.191, "vacuum_level_change_on_adding_sheet_eV": 1.141, "rigid_work_of_separation_J_per_m2": 6.026, "spacing_between_outer_planes_A": 1.726}, "largest_force_eV_per_A": 0.023, "structure_from_learned_potential": {"cell_A": [[0.0, 13.22, 0.0], [-11.449, -6.61, 0.0], [0.0, 0.0, 29.984]], "symbols": ["Sn", "Se", "Se", "Sn", "Se", "Se", "Sn", "Se", "Se", "Sn", "Se", "Se", "Sn", "Se", "Se", "Sn", "Se", "Se", "Sn", "Se", "Se", "Sn", "Se", "Se", "Sn", "Se", "Se", "Sn", "Se", "Se", "Sn", "Se", "Se", "Sn", "Se", "Se", "W", "W", "W", "W", "W", "W", "W", "W", "W", "W", "W", "W", "W", "W", "W", "W", "W", "W", "W", "W", "W", "W", "W", "W", "W", "W", "W", "W", "W", "W", "W", "W", "W", "W", "W", "W", "W", "W", "W", "W", "W", "W", "W", "W", "W", "W", "W", "W", "W", "W", "W", "W", "W", "W", "W", "W", "W", "W", "W", "W", "W", "W", "W", "W", "W", "W", "W", "W", "W", "W", "W", "W", "W", "W", "W", "W", "W", "W", "W", "W", "W", "W", "W", "W", "W", "W", "W", "W", "W", "W", "W", "W", "W", "W", "W", "W", "W", "W", "W", "W", "W", "W", "W", "W", "W"], "positions_A": [[-19.816, 1.267, 20.767], [-19.707, 3.358, 22.507], [-18.64, 2.198, 17.719], [-15.865, 1.55, 20.784], [-15.898, 3.228, 22.962], [-13.53, 2.238, 17.852], [-17.598, 4.394, 21.202], [-17.739, 6.737, 22.521], [-16.038, 4.516, 17.643], [-19.529, 7.786, 20.811], [-19.538, 10.041, 22.33], [-17.313, 7.703, 18.238], [-13.964, 4.432, 21.53], [-13.848, 6.7, 22.984], [-12.465, 5.483, 18.273], [-15.614, 7.561, 21.083], [-15.753, 10.056, 22.124], [-14.983, 9.68, 18.258], [-17.767, 10.985, 20.519], [-17.755, 13.257, 21.965], [-16.021, 13.05, 17.827], [-10.216, 4.381, 20.975], [-10.098, 6.659, 22.419], [-8.17, 5.577, 18.276], [-12.202, 7.601, 21.037], [-12.068, 10.055, 22.185], [-11.4, 8.837, 17.632], [-13.856, 11.086, 20.529], [-13.922, 13.327, 21.97], [-12.267, 12.309, 18.29], [-9.987, 10.971, 20.686], [-10.074, 13.204, 22.187], [-8.07, 12.111, 18.275], [-11.876, 14.62, 20.775], [-11.907, 16.469, 22.786], [-9.249, 15.412, 17.59], [-0.098, -0.045, 16.291], [-0.065, 4.482, 16.263], [-2.3, 2.243, 16.277], [-4.642, 0.071, 16.269], [-6.877, -2.229, 16.303], [-9.214, -4.42, 16.219], [-0.032, 8.813, 16.229], [-2.291, 6.686, 16.38], [-4.502, 4.373, 16.273], [-6.881, 2.164, 16.27], [-9.106, -0.075, 16.286], [-2.279, 10.996, 16.337], [-4.357, 8.716, 16.334], [-6.787, 6.613, 16.342], [-9.056, 4.474, 16.272], [0.02, 10.989, 14.762], [-0.033, 2.208, 14.734], [-2.292, 0.01, 14.784], [-4.583, -2.193, 14.788], [-6.84, 8.801, 14.786], [-9.177, 6.637, 14.757], [0.016, 6.649, 14.754], [-2.282, 4.412, 14.79], [-4.586, 2.208, 14.726], [-6.885, 0.001, 14.77], [-9.185, -2.238, 14.758], [-2.3, 8.818, 14.72], [-4.563, 6.6, 14.744], [-6.858, 4.407, 14.791], [-9.143, 2.207, 14.746], [-11.449, 2.203, 13.171], [0.0, 13.22, 13.171], [-2.29, 11.016, 13.171], [-4.579, 8.813, 13.171], [-6.869, 6.61, 13.171], [-9.159, 4.407, 13.171], [-11.449, -2.203, 13.171], [-2.29, 2.203, 13.171], [-4.579, 0.0, 13.171], [-6.869, -2.203, 13.171], [-9.159, -4.407, 13.171], [-2.29, 6.61, 13.171], [-4.579, 4.407, 13.171], [-6.869, 2.203, 13.171], [-9.159, 0.0, 13.171], [0.0, 6.61, 11.586], [0.0, 11.016, 11.586], [-2.29, 8.813, 11.586], [-4.579, 6.61, 11.586], [-6.869, 4.407, 11.586], [-9.159, 2.203, 11.586], [0.0, 2.203, 11.586], [-2.29, 0.0, 11.586], [-4.579, -2.203, 11.586], [-6.869, 8.813, 11.586], [-9.159, 6.61, 11.586], [-2.29, 4.407, 11.586], [-4.579, 2.203, 11.586], [-6.869, 0.0, 11.586], [-9.159, -2.203, 11.586], [0.0, 4.407, 10.039], [0.0, 8.813, 10.039], [-2.29, 6.61, 10.039], [-4.579, 4.407, 10.039], [-6.869, 2.203, 10.039], [-9.159, 0.0, 10.039], [0.0, 0.0, 10.039], [-2.29, 11.016, 10.039], [-4.579, 8.813, 10.039], [-6.869, 6.61, 10.039], [-9.159, 4.407, 10.039], [-2.29, 2.203, 10.039], [-4.579, 0.0, 10.039], [-6.869, -2.203, 10.039], [-9.159, -4.407, 10.039], [0.0, 2.203, 8.388], [0.0, 6.61, 8.388], [-2.29, 4.407, 8.388], [-4.579, 2.203, 8.388], [-6.869, 0.0, 8.388], [-9.159, -2.203, 8.388], [0.0, 11.016, 8.388], [-2.29, 8.813, 8.388], [-4.579, 6.61, 8.388], [-6.869, 4.407, 8.388], [-9.159, 2.203, 8.388], [-2.29, 0.0, 8.388], [-4.579, -2.203, 8.388], [-6.869, 8.813, 8.388], [-9.159, 6.61, 8.388], [0.0, 13.22, 7.0], [-11.449, -2.203, 7.0], [-2.29, 2.203, 7.0], [-4.579, 0.0, 7.0], [-6.869, -2.203, 7.0], [-9.159, -4.407, 7.0], [0.0, 8.813, 7.0], [-2.29, 6.61, 7.0], [-4.579, 4.407, 7.0], [-6.869, 2.203, 7.0], [-9.159, 0.0, 7.0], [-2.29, 11.016, 7.0], [-4.579, 8.813, 7.0], [-6.869, 6.61, 7.0], [-9.159, 4.407, 7.0]]}, "structure_after_dft": {"cell_A": [[0.0, 13.22, 0.0], [-11.449, -6.61, 0.0], [0.0, 0.0, 29.984]], "symbols": ["Sn", "Se", "Se", "Sn", "Se", "Se", "Sn", "Se", "Se", "Sn", "Se", "Se", "Sn", "Se", "Se", "Sn", "Se", "Se", "Sn", "Se", "Se", "Sn", "Se", "Se", "Sn", "Se", "Se", "Sn", "Se", "Se", "Sn", "Se", "Se", "Sn", "Se", "Se", "W", "W", "W", "W", "W", "W", "W", "W", "W", "W", "W", "W", "W", "W", "W", "W", "W", "W", "W", "W", "W", "W", "W", "W", "W", "W", "W", "W", "W", "W", "W", "W", "W", "W", "W", "W", "W", "W", "W", "W", "W", "W", "W", "W", "W", "W", "W", "W", "W", "W", "W", "W", "W", "W", "W", "W", "W", "W", "W", "W", "W", "W", "W", "W", "W", "W", "W", "W", "W", "W", "W", "W", "W", "W", "W", "W", "W", "W", "W", "W", "W", "W", "W", "W", "W", "W", "W", "W", "W", "W", "W", "W", "W", "W", "W", "W", "W", "W", "W", "W", "W", "W", "W", "W", "W"], "positions_A": [[-19.787, 1.319, 20.626], [-19.677, 3.399, 22.365], [-18.731, 2.208, 17.755], [-15.879, 1.615, 20.594], [-15.895, 3.262, 22.808], [-13.473, 2.268, 17.877], [-17.588, 4.466, 21.053], [-17.75, 6.793, 22.404], [-16.086, 4.552, 17.657], [-19.556, 7.804, 20.684], [-19.516, 10.103, 22.106], [-17.358, 7.77, 18.267], [-13.985, 4.465, 21.344], [-13.806, 6.709, 22.839], [-12.524, 5.55, 18.323], [-15.595, 7.601, 20.962], [-15.73, 10.111, 21.964], [-14.898, 9.606, 18.262], [-17.725, 11.029, 20.283], [-17.732, 13.286, 21.792], [-16.04, 13.03, 17.862], [-10.218, 4.438, 20.772], [-10.08, 6.711, 22.252], [-8.245, 5.595, 18.304], [-12.189, 7.687, 20.897], [-12.093, 10.105, 22.12], [-11.321, 8.817, 17.685], [-13.803, 11.132, 20.388], [-13.911, 13.4, 21.774], [-12.195, 12.312, 18.276], [-10.019, 10.993, 20.579], [-10.08, 13.23, 22.097], [-8.129, 12.14, 18.326], [-11.817, 14.681, 20.634], [-11.912, 16.549, 22.62], [-9.249, 15.424, 17.581], [-0.186, -0.032, 16.325], [-0.075, 4.42, 16.252], [-2.222, 2.244, 16.281], [-4.639, 0.087, 16.257], [-6.907, -2.224, 16.312], [-9.216, -4.414, 16.185], [-0.04, 8.796, 16.226], [-2.309, 6.705, 16.366], [-4.553, 4.376, 16.272], [-6.908, 2.139, 16.276], [-9.047, -0.053, 16.294], [-2.298, 10.971, 16.319], [-4.321, 8.72, 16.318], [-6.793, 6.648, 16.37], [-9.021, 4.466, 16.277], [0.006, 11.002, 14.767], [-0.02, 2.203, 14.732], [-2.307, 0.012, 14.77], [-4.581, -2.199, 14.808], [-6.833, 8.803, 14.802], [-9.174, 6.627, 14.756], [0.011, 6.63, 14.762], [-2.292, 4.409, 14.791], [-4.586, 2.212, 14.738], [-6.872, -0.007, 14.76], [-9.178, -2.22, 14.751], [-2.287, 8.809, 14.724], [-4.557, 6.59, 14.766], [-6.861, 4.415, 14.789], [-9.161, 2.206, 14.745], [-11.449, 2.203, 13.187], [0.0, 13.22, 13.187], [-2.29, 11.016, 13.187], [-4.579, 8.813, 13.187], [-6.869, 6.61, 13.187], [-9.159, 4.407, 13.187], [-11.449, -2.203, 13.187], [-2.29, 2.203, 13.187], [-4.579, 0.0, 13.187], [-6.869, -2.203, 13.187], [-9.159, -4.407, 13.187], [-2.29, 6.61, 13.187], [-4.579, 4.407, 13.187], [-6.869, 2.203, 13.187], [-9.159, 0.0, 13.187], [0.0, 6.61, 11.626], [0.0, 11.016, 11.626], [-2.29, 8.813, 11.626], [-4.579, 6.61, 11.626], [-6.869, 4.407, 11.626], [-9.159, 2.203, 11.626], [0.0, 2.203, 11.626], [-2.29, 0.0, 11.626], [-4.579, -2.203, 11.626], [-6.869, 8.813, 11.626], [-9.159, 6.61, 11.626], [-2.29, 4.407, 11.626], [-4.579, 2.203, 11.626], [-6.869, 0.0, 11.626], [-9.159, -2.203, 11.626], [0.0, 4.407, 10.065], [0.0, 8.813, 10.065], [-2.29, 6.61, 10.065], [-4.579, 4.407, 10.065], [-6.869, 2.203, 10.065], [-9.159, 0.0, 10.065], [0.0, 0.0, 10.065], [-2.29, 11.016, 10.065], [-4.579, 8.813, 10.065], [-6.869, 6.61, 10.065], [-9.159, 4.407, 10.065], [-2.29, 2.203, 10.065], [-4.579, 0.0, 10.065], [-6.869, -2.203, 10.065], [-9.159, -4.407, 10.065], [0.0, 2.203, 8.451], [0.0, 6.61, 8.451], [-2.29, 4.407, 8.451], [-4.579, 2.203, 8.451], [-6.869, 0.0, 8.451], [-9.159, -2.203, 8.451], [0.0, 11.016, 8.451], [-2.29, 8.813, 8.451], [-4.579, 6.61, 8.451], [-6.869, 4.407, 8.451], [-9.159, 2.203, 8.451], [-2.29, 0.0, 8.451], [-4.579, -2.203, 8.451], [-6.869, 8.813, 8.451], [-9.159, 6.61, 8.451], [0.0, 13.22, 7.066], [-11.449, -2.203, 7.066], [-2.29, 2.203, 7.066], [-4.579, 0.0, 7.066], [-6.869, -2.203, 7.066], [-9.159, -4.407, 7.066], [0.0, 8.813, 7.066], [-2.29, 6.61, 7.066], [-4.579, 4.407, 7.066], [-6.869, 2.203, 7.066], [-9.159, 0.0, 7.066], [-2.29, 11.016, 7.066], [-4.579, 8.813, 7.066], [-6.869, 6.61, 7.066], [-9.159, 4.407, 7.066]]}}], "notes_on_the_results": {"notes": ["in the first cell, the atoms of the sheet's lowest plane lie from 1.32 to 2.05 Å over the contact's top plane, and the barriers are means over places that differ by up to 0.39 eV", "in the second cell, the atoms of the sheet's lowest plane lie from 1.29 to 2.04 Å over the contact's top plane, and the barriers are means over places that differ by up to 0.46 eV", "in the slab's own method the sheet's conduction edge lies at +0.08 eV from the Fermi level, so with 0.1 eV of smearing electrons enter that band and hold the Fermi level there; the electron barrier uses HSE06's edge with its spin–orbit shift, which lies at +0.19 eV from that one", "a bond in the sheet has changed by over 10%, so the barriers only say where the free sheet's edges would lie"]}, "run_times": ["starting structure from the learned potential PET-MAD, 2 runs (126 to 141 atoms): 149 to 150 s each on 16 vCPUs (AMD EPYC).", "r²SCAN+rVV10 relaxation in our DFT code, 2 runs (126 to 141 atoms): 1,686 to 2,057 s each on 60 vCPUs (Intel Xeon).", "r²SCAN+rVV10 single point in our DFT code, 2 runs (126 to 141 atoms): 334 to 344 s each on 60 vCPUs (AMD EPYC, Intel Xeon).", "r²SCAN+rVV10 single points on the whole and its two parts in our DFT code, 2 runs (126 to 141 atoms): 469 to 758 s each on 60 vCPUs (Intel Xeon)."]}